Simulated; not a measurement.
{"formula": "Sc5Co4Ir", "space_group": "P4/mmm", "property": "orbital make-up of the electronic states", "method": {"name": "r²SCAN, with Löwdin's projections of the states", "program": "our DFT code", "known_error": "In our tests on 61 crystals, our DFT code and VASP agreed within 0.05 eV on a centre and 1 point on a share nine times in ten, but another choice of orbitals often changes a share by 10 to 60% of itself, and typically moves a centre by 0.1 eV, or by 0.3 for an early metal's d and 0.7 for a metal's p."}, "notes": ["Our DFT code projects the states on free atoms' orbitals, made orthogonal by Löwdin's method, and our own script averages over energy, so counts and shares are approximate.", "A shell's centre is the mean energy of the middle 80% of its filled states, over all its element's atoms, and its marks are the means around their 10% and 90% points. Its count includes its share of the bonds, so a formally empty shell has one too.", "Energies are from the Fermi level, and states are counted down to −12 eV, or −17 for Sc 3d. A shell may have gaps between its marks, so its centre is a mean and needn't be a level. Weight in a distant band can pull a mark far out, and the centre too.", "Densities of states are of both spins, and are converged to about 5%, except beside narrow peaks and in dips. Those at the Fermi level are averaged over about 0.1 eV, so beside a steep edge they take in its tail.", "The rest of the states lies in shells that aren't named, such as most elements' outer s, or in no orbital, as between the atoms. Most metals' empty p shells aren't projected on, so their neighbours' counts and shares take in part of that weight.", "The d shell of Sc is wide enough to take in part of the neighbours' states, so its weight in the filled states and at the Fermi level can be too high.", "These states are calculated without spin–orbit coupling, which would split Ir 5d.", "The remaining notes are on the crystal's structure and ground state.", "r²SCAN puts the magnetic metals Cr, Fe and Co too low in energy beside many of their compounds, so one that has been made can seem unstable, most of all where that element is among its competing phases.", "r²SCAN can give a metal moments that are too large, or that the real one lacks, and can choose the wrong order."], "caution": "The crystal's structure or ground state is in some doubt; see the notes after the results.", "values": {"filled_shells": {"Sc 3d": {"electrons_per_atom": 2.0, "centre_eV": -2.01, "lower_mark_eV": -3.8, "upper_mark_eV": -0.7}, "Co 3d": {"electrons_per_atom": 7.9, "centre_eV": -1.84, "lower_mark_eV": -3.0, "upper_mark_eV": -1.0}, "Ir 5d": {"electrons_per_atom": 8.1, "centre_eV": -2.98, "lower_mark_eV": -4.2, "upper_mark_eV": -1.6}}, "states_at_the_fermi_level_per_eV_per_atom": 0.25, "mean_states_per_eV_per_atom_in_ranges_from_the_fermi_level": {"−1.5 to 0 eV": 1.23, "−0.3 to 0 eV": 0.22, "0 to 0.3 eV": 0.35, "0 to 1.5 eV": 0.59}, "shares_at_the_fermi_level_percent": {"Sc 3d": 41, "Co 3d": 17, "Ir 5d": 3, "the rest": 39}, "states_at_the_fermi_level_per_eV_per_atom_of_its_element": {"Sc 3d": 0.2, "Co 3d": 0.11, "Ir 5d": 0.081}}, "structure": {"cell": {"a": 3.171, "c": 15.606}, "sites": [["Sc", "1a", 0, 0, 0], ["Sc", "2g", 0, 0, 0.1978], ["Sc", "2g", 0, 0, 0.3957], ["Co", "2h", 0.5, 0.5, 0.0987], ["Co", "2h", 0.5, 0.5, 0.2963], ["Ir", "1d", 0.5, 0.5, 0.5]], "relaxed_in": "r²SCAN", "starting_structure": "a calculated one from the Alexandria database"}, "ground_state": {"method": "r²SCAN", "program": "our DFT code", "energy_above_hull_meV_per_atom": 15, "magnetic_order": "antiferromagnetic"}, "notes_on_the_results": {"notes": ["Within 1.5 eV of the Fermi level the density of states, per eV and atom and averaged over about 0.1 eV, is highest (2.60) at −1.30 eV. It stays above half of that from −2.88 to −0.83 eV, which reaches beyond those 1.5 eV. Within 1.5 eV of the Fermi level it is lowest (0.22) at −0.25 eV.", "The remaining notes are on the crystal's structure and ground state.", "Against the structure on which the magnetic orders were first compared, the lowest one's relaxation strains the crystal by up to 1.6%."]}, "run_times": {"this_property": ["Our DFT code, r²SCAN single point with density of states (20 atoms, 363 k-points, 1,323-point k-mesh for the density of states, spin-polarised): 1.8 min on 16 vCPUs (AMD EPYC)."]}}